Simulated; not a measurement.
{"formula": "UIr", "space_group": "Cmcm", "property": "magnetic ground state among collinear orders", "method": {"name": "r²SCAN", "program": "dft", "known_error": "On compounds of Ce, Yb and the actinides in our tests, it told rightly whether a magnet has a net moment or is an antiferromagnet in 29 of 41, and gave moments to 30 of 43 that have no magnetic order."}, "notes": ["The moments are spins alone, and a site's is that within a sphere whose radius is about 0.4 of its atom's shortest bond.", "The values with spin–orbit coupling rest on a further run, with no atom moved and the spins started along c. All the others leave it out. A small change in an actinide's spin doesn't show that the coupling matters little.", "A partly filled 5f shell has several states in r²SCAN, and a calculation can end in one that is up to 0.1 eV per atom above the lowest, with another gap and another ranking of the magnetic orders. In our tests, r²SCAN's volumes for metals with moments on uranium ran from 4% too small to 7% too large.", "The moments on uranium are the spins alone, without the orbital moment, which opposes the spin and is usually as large or larger. The real moments on uranium, and their order, may be quite different, and in many such metals they vanish.", "DFT can miss strong correlation in the 5f bands of uranium, so the real states at the Fermi level may be quite different.", "r²SCAN can give a metal moments that are too large, or that the real one lacks, and can choose the wrong order."], "caution": "Some of these results are doubtful; see the notes after them.", "structure": {"cell": {"a": 3.835, "b": 10.896, "c": 4.059}, "sites": [["U", "4c", 0, 0.1355, 0.25], ["Ir", "4c", 0, 0.4022, 0.25]], "relaxed_in": "r²SCAN", "starting_structure": "a calculated one from the Materials Project"}, "values": {"magnetic_order": "antiferromagnetic", "kind_of_order_is_decided_in_this_method": false, "net_moment_μB_per_formula_unit": 0.0, "site_moments_μB": {"U": [1.85, -1.85], "Ir": [0.15, -0.15]}, "with_spin_orbit": {"sizes_of_spin_moments_μB": {"U": 1.62}}, "without_it_on_the_same_k_points": {"sizes_of_spin_moments_μB": {"U": 1.86}}, "list_of_orders": [{"order": "parallel spins", "energy_meV_per_magnetic_atom": 0}, {"order": "the ground state's order (spins opposed in none of the U–U pairs at 3.54 Å and all at 3.75 Å)", "energy_meV_per_magnetic_atom": 0.5}, {"order": "spins opposed in none of the U–U pairs at 3.54 Å and half at 3.75 Å", "energy_meV_per_magnetic_atom": 7.9}, {"order": "spins opposed in 1/4 of the U–U pairs at 3.54 Å and 3/4 at 3.75 Å", "energy_meV_per_magnetic_atom": 16.1}, {"order": "spins opposed in all of the U–U pairs at 3.54 Å and half at 3.75 Å", "energy_meV_per_magnetic_atom": 38}]}, "measured": ["Measured on UIr (P21): net moment 0.25 μB/atom.", "Measured on UIr (monoclinic, FM1, P21): saturation moment per atom 0.25 μB (ordered moment per U atom)."], "ground_state": {"method": "r²SCAN", "program": "dft", "energy_above_hull_meV_per_atom": 0}, "notes_on_the_results": {"notes": ["By their coarse meshes of k-points, the list's energies can be several meV off.", "The crystal's relaxation began in space group P2_1 with 16 atoms in the primitive cell, and ended within 0.03 Å of the higher symmetry of space group Cmcm.", "The magnetic order is undecided, since the lowest states are too close to rank with confidence. One of them has a net moment of 2.1 μB per formula unit, and the values are for another. Spins are parallel out to 3.58 Å, and opposed in all of the U–U pairs at 3.75 Å and in none at 3.84 Å. The spins form alternating (100) layers, 1.9 Å apart.", "This is the lowest state found from 23 collinear starts. The list's distances and energies, per U, are from rougher runs with fewer k-points, on the structure relaxed from parallel spins. With the two compared states relaxed and with the full k-points, this state lies 2.1 meV per U below parallel spins. The list leaves out further states, from +16.5 up."]}}